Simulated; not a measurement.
{"formula": "Li4CoF7", "space_group": "Imm2", "property": "refractive index and optical absorption", "method": {"name": "r²SCAN+U by independent particles, moved to HSE06's gap, without excitons, local fields, phonons or spin–orbit coupling", "program": "dft", "known_error": "We have no test on magnets, and in our tests on 54 other crystals with direct gaps over 1.2 eV, it missed the refractive index measured below the gap by 3% on average."}, "notes": ["In a magnet one shift for all transitions is crude, and those within an ion's own shell, which colour many such crystals, are missing.", "The onsets share the error of HSE06's gap. In our tests on 44 magnetic insulators of 3d metals, HSE06 missed the measured gap, mostly an edge of absorption, by 0.7 eV on average, and was usually too wide.", "The remaining notes are on the crystal's structure and ground state.", "In our tests on five chlorides and bromides, the gap in r²SCAN with a U was up to 1.5 eV too narrow. We have tested no fluoride, whose gap may be several eV too narrow.", "r²SCAN+U can choose the wrong magnetic order, or give one to a crystal that really has none.", "With a U, an order of the d orbitals can distort a crystal far more than it really does."], "caution": "Some of these results are doubtful; see the notes after them.", "structure": {"cell": {"a": 5.786, "b": 5.844, "c": 8.274}, "sites": [["Li", "4c", 0.253, 0, 0], ["Li", "4d", 0, 0.2507, 0.2543], ["Co", "2a", 0, 0, 0.6278], ["F", "2a", 0, 0, 0.3905], ["F", "2a", 0, 0, 0.8643], ["F", "2b", 0, 0.5, 0.375], ["F", "8e", 0.2317, 0.2361, 0.6273]], "relaxed_in": "r²SCAN+U (U = 2.3 eV on Co)", "starting_structure": "a calculated one, made by putting other elements into a structure from the Materials Project or the Crystallography Open Database and relaxing it with the learned potential PET-OMat"}, "values": {"refractive_index_at_long_wavelengths": 1.41, "electronic_permittivity": 1.99, "refractive_index_at_589_nm": 1.43, "refractive_index_at_589_nm_by_polarisation": {"along a": 1.44, "along b": 1.43, "along c": 1.41}, "abbe_number": 36, "onset_of_direct_absorption_at_1_per_μm_eV": 4.41, "onset_above_band_gap_eV": 0.26, "onset_of_direct_absorption_at_10_per_μm_eV": 5.07, "direct_absorption_at_589_nm_per_μm": 0, "efficiency_of_an_ideal_solar_cell_0.5_μm_thick_by_direct_absorption_percent": 0.0}, "ground_state": {"method": "r²SCAN+U", "program": "dft", "energy_above_hull_meV_per_atom": 42, "magnetic_order": "antiferromagnetic"}, "notes_on_the_results": {"notes": ["Every transition is moved up by 1.64 eV, which makes the least direct gap 4.15 eV, as in HSE06. That is also its band gap.", "The transition across r²SCAN+U's least direct gap is forbidden or nearly so: its Kane energy 2|p|²/m is under 0.01 eV. No transition at that point up to 3.0 eV higher has a mean Kane energy of 1 eV.", "The polarisations' onsets lie close together: their spread, from where one reaches 1 per μm to where all do, is 0.01 eV.", "Up to 11 eV, the mean ε₂, smoothed by 0.1 eV, has peaks of 1.1 at 5.5 eV, 1.8 at 7.9 eV and 0.56 at 8.9 eV.", "The order of its spins splits polarisations that the given structure makes alike, so the spread of the onsets is unsure, and the birefringence may owe something to that order.", "The remaining notes are on the crystal's structure and ground state.", "The crystal's structure is within 0.1 Å of space group F-43m.", "The crystal's relaxation began in space group F-43m with 12 atoms in the primitive cell, and didn't keep that symmetry."]}, "run_times": {"this_property": ["HSE06 single point with band energies (24 atoms, 30 k-points, bands at 4 k-points, spin-polarised): 43 s on 16 vCPUs (AMD EPYC).", "r²SCAN+U single point with independent-particle optics (24 atoms, 150 k-points, 75-point k-mesh for the optics, 153 bands, k·p interpolation between the k-points, spin-polarised): 39 s on 16 vCPUs (AMD EPYC).", "r²SCAN+U single point with independent-particle optics (24 atoms, 150 k-points, 1 k-point for the optics, 46 empty bands, spin-polarised): 43 s on 16 vCPUs (AMD EPYC).", "Together these used 33 vCPU-minutes."]}}